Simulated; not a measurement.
{"formula": "InVSe3", "space_group": "P2_1/m", "property": "relaxed structure and formation energy", "method": {"name": "r²SCAN", "program": "dft", "known_error": "On compounds other than oxides and halides in our tests, it missed measured formation enthalpies by 0.06 eV per atom and volumes by 1.6% on average. Its competing phases and elements may have used one too. Put on one zero, their energies agreed within 0.13 meV per atom in nine of ten, but about one magnetic run in fifty ended in another state."}, "notes": ["The hull is built from a list of measured and predicted phases of these elements, in the same method. Most of those were relaxed by a learned potential and then loosely by DFT, which in a few left the potential's cell as it was.", "In our tests the cohesive energies of 22 transition metals missed by 0.4 eV per atom on average, and a compound carries its elements' errors in proportion.", "A label such as Se1 counts that element's sites, in the structure's order.", "The formation energy is relative to tetragonal In, bcc V and trigonal Se.", "Our list of phases has no other structure of this formula, so none was compared.", "Its gap is called direct or indirect in the zone of the magnetic cell, which is twice as large as the crystal's primitive cell and folds its bands.", "r²SCAN can choose the wrong magnetic order, or give one to a crystal that really has none."], "caution": "Some of these results are doubtful; see the notes after them.", "structure": {"cell": {"a": 6.89, "b": 3.898, "c": 9.008, "beta": 94.38}, "sites": [["In", "2e", 0.1764, 0.25, 0.3993], ["V", "2e", 0.4213, 0.25, 0.8682], ["Se", "2e", 0.0687, 0.25, 0.6803], ["Se", "2e", 0.5203, 0.25, 0.3194], ["Se", "2e", 0.7379, 0.25, 0.9958]], "relaxed_in": "r²SCAN", "before_relaxation": {"source": "a calculated one from the Alexandria database", "space_group": "P2_1/m", "cell": {"a": 6.966, "b": 3.914, "c": 9.045, "beta": 94.35}, "sites": [["In", "2e", 0.1699, 0.25, 0.3907], ["V", "2e", 0.4226, 0.25, 0.8684], ["Se", "2e", 0.0814, 0.25, 0.68], ["Se", "2e", 0.5176, 0.25, 0.3159], ["Se", "2e", 0.7363, 0.25, 0.9981]]}}, "values": {"formation_energy_eV_per_atom": -0.796, "energy_above_hull_meV_per_atom": 54, "cohesive_energy_eV_per_atom": 3.73, "band_gap_eV": 0.39, "gap_is_direct": false, "least_direct_gap_eV": 0.41, "density_g_per_cm3": 5.54, "volume_Å3_per_atom": 24.12, "magnetic_order": "antiferromagnetic", "kind_of_order_is_decided_in_this_method": true, "net_moment_μB_per_formula_unit": 0.0, "dimensions_of_bonding": 3, "is_polar": false, "nearest_neighbours_Å": {"V–Se": 2.39, "In–Se": 2.53}, "neighbours": {"In": "4 Se (1 at 2.53, 2 at 2.64 and 1 at 2.69 Å) [InSe₄, with angles of 92, 95, 121 and 127°]", "V": "6 Se at 2.39 to 2.85 Å and 2 V at 3.20 Å [VSe₆ octahedron, uneven bonds, angles 78 to 100°]", "Se1": "3 In (2 at 2.64 and 1 at 2.69 Å) and 1 V at 2.85 Å", "Se2": "1 In at 2.53 Å and 2 V at 2.63 Å", "Se3": "3 V (1 at 2.39 and 2 at 2.59 Å)"}, "shortest_distances_of_other_pairs_Å": {"In–In": 3.7}, "lowest_mixture_of_other_formulas": [{"formula": "In2Se3", "space_group": "P6_1", "share_of_atoms": 0.429, "formation_energy_eV_per_atom": -0.692, "structure_is_from": "the Materials Project"}, {"formula": "InV4Se8", "space_group": "Imm2", "share_of_atoms": 0.371, "formation_energy_eV_per_atom": -0.925, "structure_is_by_analogy": true}, {"formula": "V3Se4", "space_group": "C2/m", "share_of_atoms": 0.2, "formation_energy_eV_per_atom": -1.047, "structure_is_from": "the Materials Project"}], "energy_above_that_mixture_meV_per_atom": 54}, "notes_on_the_results": {"notes": ["DFT reaches this structure both by itself and after a learned potential has taken the relaxation's first steps. No distortion of lower symmetry was looked for, except any that an order of spins or orbitals brings, so the crystal may be unstable against one.", "Through its 4 Se, In shares edges with 2 In, and corners with 2 In (In–Se–In 95°) and 5 V. Through its 6 Se, V shares edges with 4 V, and corners with 5 In.", "Without a U, the gap in r²SCAN of a compound with moments on an open d shell can be several times too narrow."]}, "run_times": {"relaxation_and_ground_state": ["The learned potential PET-OMat, first guess at the structure, which DFT may not use (10 atoms): 8 s on 4 vCPUs (AMD EPYC).", "r²SCAN single point, 3 runs (10 atoms): from 13 s (40 k-points, spin-polarised) to 17 s (180 k-points, light settings) on 4 vCPUs (AMD EPYC), summing to 46 s.", "r²SCAN single point, 18 runs (spin-polarised): from 9 s (10 atoms, 180 k-points, light settings) to 61 s (20 atoms, 210 k-points) on 16 vCPUs (AMD EPYC), summing to 6.9 min.", "r²SCAN relaxation, 3 runs (10 atoms, spin-polarised): from 13 s (40 k-points, 7 steps) to 29 s (84 k-points, 9 steps) on 16 vCPUs (AMD EPYC), summing to 56 s.", "r²SCAN single point with band energies, 3 runs (20 atoms, 210 k-points, spin-polarised): from 63 s (bands at 45 k-points) to 83 s (bands at 110 k-points) on 16 vCPUs (AMD EPYC), summing to 3.5 min.", "Together these used 3.1 vCPU-hours."]}}